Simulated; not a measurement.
{"reaction": "[SnF2]2 → 2 SnF2", "what": "Splitting the dimer of tin difluoride, in the gas", "about": "Each species is calculated as one uncharged molecule in vacuum, in its lowest form found, whatever its form in a real solid, liquid or vapour. Molecules are chosen to fill series, and some have never been made.", "series": ["Splitting the dimer of MF2, in the gas", "Splitting the dimer of SnZ2, in the gas"], "method": {"program": "The DFT code, in Gaussian basis sets, with all electrons and scalar relativity (X2C).", "structures": "Shapes, conformers and spins were searched with the learned potential OrbMol-v2. The lowest few of each spin were then relaxed in PBE0-D3(BJ), which also gave the harmonic vibrations. That used x2c-TZVPPall on C and H, and the energies' basis on other atoms.", "energies": "Single points on those structures, each with a search for lower electronic states, in x2c-TZVPPall (quadruple zeta from K on) with added diffuse functions, and with no counterpoise correction. Open shells are unrestricted, and so is a singlet where that lowers it. Each species has the spin that is lowest in ωB97M-V, which is the main method. ωB97M(2) is a double hybrid.", "CCSD(T)": "On restricted Hartree–Fock orbitals, in x2c-TZVPPall, plus MP2's change on going to x2c-QZVPPall with added diffuse functions. Hf to Hg instead have cc-pwCVTZ-PP and cc-pwCVQZ-PP, with core potentials. The valence is correlated, with any shells just under it, and the rest is frozen. It isn't extrapolated to a complete basis.", "thermal_terms": "An ideal gas at 1 bar, of rigid rotors with PBE0-D3(BJ)'s unscaled harmonic vibrations. The entropy of modes under about 100 cm⁻¹ is damped by Grimme's formula. Only one conformer counts, so entropies and free energies of floppy molecules are rough. All the methods share these terms, and the spin–orbit shift.", "charges_and_bond_orders": "Intrinsic charges and spin populations come from the DFT code's own form of intrinsic atomic orbitals, and bond orders are Wiberg–Mayer indices in similar orbitals.", "spin_orbit_coupling": "Its shift is that of self-consistent two-component PBE0, in a triple-zeta basis with spin–orbit core potentials on heavy atoms. A light degenerate radical has its first-order lowering instead, and a free F, Cl or Br atom has its hydride's shift plus that lowering (an atom's from the DFT code's built-in PBE atom)."}, "check_against_measurements": "On 20 measured enthalpies of splitting dimers (halides of Li, Na, K, Al, Ga, In, Sn and Fe, and Al2Me6), ωB97M-V is off by a mean of 5 kJ/mol (3.1%), and passes the marks that were set beforehand. Its changes between like molecules are 14% off, and 28 of the 28 clear ones have the right sign. The other methods' mean errors are PBE0-D3(BJ) 3.7%, r²SCAN-D4 3.7%, ωB97M(2) 2.9%, CCSD(T) 1.5% on 12. CCSD(T)'s leaves out 2 cases with a free Cu atom or opposed spins, withheld by a rule made after this check showed that such values can be far off.", "check_of_the_search": "Of 139 random reactions that were searched again, with 2.5 times the effort and other random starts, 0 of 263 species and 2 of 32 saddles came out over 4 kJ/mol lower. The largest fall in a barrier was 41 kJ/mol (13%). The reaction enthalpies moved by a mean of 0.1 kJ/mol (0.04%). That leaves out 1 whose repeat hadn't ended.", "products_less_reactants": {"enthalpy_at_298_K_kJ_per_mol": {"ωB97M-V": 159.8, "PBE0-D3(BJ)": 150.0, "r²SCAN-D4": 161.6, "ωB97M(2)": 155.1, "CCSD(T)": 156.7}, "agreement": "The 5 values agree on its sign. They span 12 kJ/mol, or 7% of ωB97M-V's.", "its_parts_kJ_per_mol": {"ωB97M-V electronic energy": 164.7, "spin–orbit shift": -0.4, "PBE0-D3(BJ) zero-point energy": -3.9, "heating to 298 K": -0.6}, "PBE0-D3(BJ)_entropy_at_298_K_J_per_mol_K": 169, "ωB97M-V_Gibbs_energy_at_1_bar_kJ_per_mol": {"298 K": 109, "500 K": 74, "700 K": 40}, "D3(BJ)_dispersion's_part_of_PBE0's_value_kJ_per_mol": 7.4}, "ceilings_on_the_rate": {"method": "A rough ceiling, as no path was searched: the equilibrium constant, times the rate at which the two products would rejoin if every collision of hard spheres 5 Å across did so, and at most kT/h. A barrier to rejoining, a change of spin or the need to line up makes the real rate lower, perhaps by powers of ten. It's the forward rate alone, in the high-pressure limit, so a small molecule at a reactor's pressure can be far slower, and a surface far faster. The rates aren't checked against measurements, and an error of 10 kJ/mol changes one 8-fold at 300 °C. The methods share their entropies, whose error can be tenfold too, and isn't in the spread.", "200 °C": {"log10_of_the_rate_per_s": {"ωB97M-V": 0.6, "PBE0-D3(BJ)": 1.7, "r²SCAN-D4": 0.4, "ωB97M(2)": 1.1, "CCSD(T)": 1.0}, "spread_across_methods_in_powers_of_ten": 1.3, "in_ωB97M-V": {"set_by": "the products' parting", "ΔH_kJ_per_mol": 157, "log10_of_the_prefactor_of_exp(−ΔH/RT)_per_s": 17.9}}, "300 °C": {"log10_of_the_rate_per_s": {"ωB97M-V": 3.7, "PBE0-D3(BJ)": 4.6, "r²SCAN-D4": 3.5, "ωB97M(2)": 4.1, "CCSD(T)": 3.9}, "spread_across_methods_in_powers_of_ten": 1.1, "in_ωB97M-V": {"set_by": "the products' parting", "ΔH_kJ_per_mol": 155, "log10_of_the_prefactor_of_exp(−ΔH/RT)_per_s": 17.8}}, "400 °C": {"log10_of_the_rate_per_s": {"ωB97M-V": 5.8, "PBE0-D3(BJ)": 6.5, "r²SCAN-D4": 5.6, "ωB97M(2)": 6.1, "CCSD(T)": 6.0}, "spread_across_methods_in_powers_of_ten": 0.9, "in_ωB97M-V": {"set_by": "the products' parting", "ΔH_kJ_per_mol": 153, "log10_of_the_prefactor_of_exp(−ΔH/RT)_per_s": 17.7}}}, "species": [{"species": "[SnF2]2", "name": "tin difluoride dimer", "formula": "F4Sn2", "spin": "singlet", "starts_relaxed": {"by the learned potential": 48, "by DFT, until clearly higher": 4}, "in_PBE0-D3(BJ)": {"bonds_to_the_centre": [{"ligand": "F", "count": 2, "distances_Å": {"Sn–F": 1.939}, "bond_order": 0.65, "relaxed_force_constant_N_per_m": 323, "ligand's_intrinsic_charge_e": -0.62}, {"ligand": "F", "count": 2, "binds": "bridging", "distances_Å": {"Sn–F": [2.136, 2.137]}, "sum_of_those_bonds'_orders": 0.74, "ligand's_intrinsic_charge_e": -0.57}], "angles_degrees": {"F–Sn–F": [73, 89]}, "distance_between_the_centres_Å": 3.427, "bond_order_between_the_centres": 0.08, "centre's_charge_e": {"intrinsic": 1.19, "Bader": 1.53}, "dipole_moment_D": 0.03, "highest_filled_level_eV": -8.23, "orbital_gap_eV": 6.13, "zero_point_energy_kJ_per_mol": 20.4, "entropy_at_298_K_J_per_mol_K": 395, "strongest_harmonic_infrared_bands_[cm⁻¹,km/mol]": [[103, 10], [224, 17], [334, 62], [392, 362], [590, 200]], "atoms_Å": "Sn 0.000 0.000 0.000; F 0.143 -1.653 -1.004; F -0.556 -1.133 1.724; Sn 1.256 -1.637 2.736; F 1.811 -0.494 1.018; F 1.120 0.008 3.755"}}, {"species": "SnF2", "name": "tin difluoride", "formula": "F2Sn", "spin": "singlet", "spins_tried": ["singlet", "triplet"], "starts_relaxed": {"by the learned potential": 14, "by DFT, until clearly higher": 6}, "in_PBE0-D3(BJ)": {"bonds_to_the_centre": [{"ligand": "F", "count": 2, "distances_Å": {"Sn–F": 1.934}, "bond_order": 0.67, "relaxed_force_constant_N_per_m": 339, "ligand's_intrinsic_charge_e": -0.61}], "angles_degrees": {"F–Sn–F": [96]}, "centre's_charge_e": {"intrinsic": 1.22, "Bader": 1.49}, "dipole_moment_D": 3.7, "highest_filled_level_eV": -8.75, "orbital_gap_eV": 5.92, "zero_point_energy_kJ_per_mol": 8.3, "entropy_at_298_K_J_per_mol_K": 282, "strongest_harmonic_infrared_bands_[cm⁻¹,km/mol]": [[192, 11], [585, 126], [605, 96]], "atoms_Å": "Sn 0.000 0.000 0.000; F 1.192 0.188 -1.511; F 1.140 -1.208 0.990"}}], "notes_on_the_results": {"remarks": ["The dimer is bridged by 2 F."]}, "run_times": ["search over shapes, conformers and spins, with the learned potential OrbMol-v2, 2 runs (3 to 6 atoms): 14 to 39 s each on 4 vCPUs (AMD EPYC).", "PBE0-D3(BJ) relaxations and vibrations, in the DFT code, 2 runs (3 to 6 atoms): 135 to 477 s each on 4 vCPUs (AMD EPYC).", "single points in four functionals, with PBE0's charges and bond orders, in the DFT code, 2 runs (3 to 6 atoms): 30 to 86 s each on 4 vCPUs (AMD EPYC).", "PBE0 single points without and with spin–orbit coupling, in the DFT code, 2 runs (3 to 6 atoms): 4 to 11 s each on 4 vCPUs (AMD EPYC).", "CCSD(T) in a triple-zeta basis, and MP2 in a quadruple-zeta one, in the DFT code (6 atoms): 41 s on 16 vCPUs (AMD EPYC).", "CCSD(T) in a triple-zeta basis, and MP2 in a quadruple-zeta one, in the DFT code (3 atoms): 10 s on 4 vCPUs (AMD EPYC)."]}